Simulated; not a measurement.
{"material": "A free film of non-polar orthorhombic (Pbcn) HfO2 with (111) faces, 5 layers of cations thick, at its crystal's own lattice, with 2 × (O replaced by NH) on each face of the cell", "series": ["A free film of non-polar orthorhombic (Pbcn) HfO2 with (111) faces, 5 layers of cations thick, at its crystal's own lattice, with both faces ended alike. What changes is the ending.", "A free film of HfO2 with faces that come from the fluorite cube's {111}, 5 layers of cations thick, at its crystal's own lattice, with 2 × (O replaced by NH) on each face of the cell. What changes is the phase and its face.", "A free film of a compound in the phase non-polar orthorhombic (Pbcn) with (111) faces, 5 layers of cations thick, at its crystal's own lattice, with 2 × (O replaced by NH) on each face of the cell. What changes is the compound."], "method": "Plane-wave PAW DFT in VASP 6.6.1, with static nuclei and a 600 eV cutoff, on a neutral periodic film of Hf20O36N4H4 with 14 Å of vacuum and a dipole correction. It was cut from the crystal's r²SCAN+rVV10 structure (indexed on a cell of 4.899, 5.708 and 5.204 Å at 90.0°, 90.0° and 90.0°), with a face of 7.148 × 7.523 Å at 116.5°. Energies are on a 1×2 k-mesh that is shifted off Γ. Levels are on a 2×2 one with Γ, which can miss a band's edge, and so are HSE06's energies, as differences from r²SCAN+rVV10's. One-shot HSE06 is HSE06's energy and levels on r²SCAN+rVV10's orbitals, without self-consistency. There is no vibrational energy, substrate or electrode. The learned potential PET-MAD, with an electrostatic term of ours, relaxed 564 arrangements of a face on 1 cut of the crystal, with the inside held, and then 64 whole films. It also relaxed 17 starts made from the forms that like films take at another thickness or strain, in a smaller cell or in a like compound. With steps from PET-MAD, r²SCAN+rVV10 relaxed 9 structures, and this is the lowest that keeps the phase. The others ended +0.00, +0.12, -0.61, +1.19, +1.50, -1.54, -1.93 and -1.93 eV from it. One that only DFT keeps may have little or no barrier against leaving its phase. No larger cell was searched, and no other phase unless this film or a like one fell into it. Every atom was free, with no symmetry. The other functionals' values are single points on that structure and on its crystal's. By our own marks, a film keeps its phase if at most a twentieth of its middle layers' bonds break, as few are new, and as vectors they lie within 0.35 Å of the crystal's on average. A bond that moves by over 1.2 Å counts as broken.", "known_errors": ["We have no measured energy for this sort of ending.", "The crystals' ionisation energies in HSE06, one-shot or self-consistent, against 9 from photoemission on oxides and GaN: 7% off on average (our mark is 10%), and 3 are too large in size; the changes between them are 71% off (mark 50%), and 24 of 27 go the right way. This missed our marks.", "A search with twice the effort, from another seed, found a lower form, by over 0.02 J/m², in 3 of 34 films with an ending or moved ions that keep their phase. The largest gain was 0.09 J/m², or 8% of their mean surface energy.", "The records give the forms so found, but a film with no such start may have missed as much.", "With hydrogen on the faces, the levels depend on which of several nearly tied arrangements is lowest. In 33 of our first 94 watered films with several forms, those within 0.1 eV of each other differed by over 0.5 eV in the vacuum's step, and by up to 1.9 eV, or 30% of an ionisation energy.", "In PBEsol, Quantum ESPRESSO's energies for each area differ from VASP's by 1.1% on average, in 82 of our bare films.", "On average over the 348 of our bare HfO2 films that had both, one-shot HSE06 differs from self-consistent HSE06 by 0.3% in the energy for each area, +0.05 eV (+0.6%) in the ionisation energy and +0.13 eV (+2.5%) in the gap.", "Another code, our DFT code, with its own PAW files, puts the polar, antipolar and tetragonal crystals' r²SCAN+rVV10 energies over the monoclinic's within 2.1 meV per cation of VASP's, and within 3.5%."], "doubts": ["Some of these results are doubtful; see the notes after them."], "thickness_at_the_crystal's_density_nm": 1.51, "r²SCAN+rVV10_phase": "Of the 42 bonds that its middle has as cut, it has broken 0, and it has made 0 new. As vectors they lie 0.09 Å from the crystal's. The coordination there is 5.9. So it keeps its phase. It is only metastable, as another film that was found lies 1.93 eV a cell (97 meV per cation) lower in r²SCAN+rVV10, at the same lattice. Of the 42 bonds that that one's middle has as cut, it has broken 0, and it has made 6 new. As vectors they lie 0.52 Å from the crystal's. The coordination there is 6.6. So it has left its phase, as it was cut. Of the compound's crystals that we calculated, each turned and strained to fit, the nearest to its middle is monoclinic (P2₁/c), with the atoms a root-mean-square 0.03 Å off, and the next is non-polar orthorhombic (Pbcn), at 0.42 Å.", "energies": {"about": "The film's energy over that of its crystal and the gases, for the area of its two faces, so it's their mean. The cell takes up 4 NH3 and gives off 4 H2O, as free molecules at 0 K.", "surface_energy_J_per_m2": {"r²SCAN+rVV10": 2.425, "r²SCAN": 2.246, "PBEsol": 2.018, "LDA": 2.193, "one-shot HSE06": 2.082, "spread_as_percent_of_the_main_value": 17}, "the_compound's_usual_phase": "monoclinic (P2₁/c)", "the_film's_energy_over_that_phase's_crystal_and_the_gases_meV_per_cation": {"r²SCAN+rVV10": 848.7, "r²SCAN": 767.3, "PBEsol": 739.3, "LDA": 843.3, "one-shot HSE06": 690.6}, "its_own_crystal's_part_of_that_meV_per_cation": {"r²SCAN+rVV10": 120.4, "r²SCAN": 92.7, "PBEsol": 133.1, "LDA": 184.9, "one-shot HSE06": 65.4}, "coverage": "4.16 × (O replaced by NH) per nm²", "energy_of_the_change_from_the_bare_film_eV": {"for": "each (O replaced by NH)", "r²SCAN+rVV10": 1.079, "r²SCAN": 1.139, "PBEsol": 0.972, "LDA": 0.932, "one-shot HSE06": 1.091, "methods_agree_on_the_sign": "yes"}}, "r²SCAN+rVV10_stress": {"about": "The film's stress beyond its crystal's, as the mean of its two faces. It's positive where a face would shrink, and x is along the cell's first axis.", "surface_stress_N_per_m": {"xx": 2.06, "yy": 1.8, "xy": -1.71}}, "levels_eV": {"the_top's_vacuum_over_the_bottom's": {"r²SCAN+rVV10": 0.34, "r²SCAN": 0.34, "PBEsol": 0.31, "LDA": 0.3}, "about_the_edges": "Against the vacuum beside each face. The film's own edges are its last filled and first empty levels, wherever in the film they lie. The crystal's edges are those of the bulk, placed by the mean potential at the middle layers' cations, so they leave out surface states and confinement.", "the_film's_own_edges": {"r²SCAN+rVV10": {"top": {"ionisation_energy": 5.82, "electron_affinity": 2.0}, "bottom": {"ionisation_energy": 5.48, "electron_affinity": 1.66}, "gap": 3.82}, "one-shot HSE06": {"top": {"ionisation_energy": 6.36, "electron_affinity": 1.64}, "bottom": {"ionisation_energy": 6.02, "electron_affinity": 1.3}, "gap": 4.73}}, "the_crystal's_edges": {"r²SCAN+rVV10": {"top": {"ionisation_energy": 7.09, "electron_affinity": 1.71}, "bottom": {"ionisation_energy": 6.76, "electron_affinity": 1.37}, "gap": 5.39}, "one-shot HSE06": {"top": {"ionisation_energy": 7.83, "electron_affinity": 1.24}, "bottom": {"ionisation_energy": 7.49, "electron_affinity": 0.9}, "gap": 6.59}}, "change_in_the_crystal's_ionisation_energy_from_the_bare_film_as_the_faces'_mean": {"r²SCAN+rVV10": -0.94, "one-shot HSE06": -0.94, "methods_agree_on_the_sign": "yes"}}, "r²SCAN+rVV10_structure": {"about": "Coordinations are Hoppe's effective ones, with their weighted bond lengths. An anion's charge is Bader's, with its hydrogens'. A face's anions are those down to 1.2 Å under its outer layer of cations.", "space_group_within_0.05_A": "P1", "its_cut_leaves_two_like_faces": true, "the_crystal": {"coordination": 5.9, "bond_A": 2.081, "bader_charge_e": 2.67, "anions": ["8 O on 3 cations at 2.09 Å, -1.33 e"]}, "layers_of_cations_from_the_top": {"coordination": [4.8, 5.9, 5.9, 5.8, 5.5], "bond_A": [2.065, 2.082, 2.078, 2.095, 2.099], "bader_charge_e": [2.55, 2.66, 2.67, 2.63, 2.6]}, "spacings_between_them_A": [2.984, 3.031, 2.971, 2.843], "their_changes_from_the_crystal's_percent": [-1.4, 0.2, -1.8, -6.0], "each_face's_anions_and_any_foreign_ones_inside": {"top": ["1 N on 3 cations at 2.08 Å, -1.71 e", "1 NH2 on 2 cations at 2.25 Å, -0.62 e", "2 O on 2 cations at 1.99 Å, -1.28 e", "3 O on 3 cations at 2.12 Å, -1.35 e"], "bottom": ["1 NH2 on 2 cations at 2.30 Å, -0.64 e", "1 O on 2 cations at 2.00 Å, -1.28 e", "5 O on 3 cations at 2.12 Å, -1.32 e", "1 O on 4 cations at 2.21 Å, -1.34 e"], "inside": ["1 N on 4 cations at 2.16 Å, -1.74 e"]}, "cell_A": [[7.148, 0.0, 0.0], [-3.358, 6.731, 0.0], [0.0, 0.0, 30.2]], "fractional_positions": {"H": "0.3946 0.1747 0.7676; 0.5094 0.0338 0.7586; 0.4212 0.3349 0.2394; 0.1723 0.2492 0.2324", "N": "0.4297 0.0998 0.7435; 0.4702 0.5008 0.7102; 0.2512 0.5682 0.3771; 0.2842 0.2861 0.2563", "O": "0.0601 0.1233 0.7250; 0.8986 0.4407 0.7235; 0.2818 0.7354 0.6950; 0.8679 0.7789 0.6703; 0.6922 0.0852 0.6685; 0.3254 0.1274 0.6534; 0.1026 0.3748 0.6368; 0.7218 0.4123 0.6278; 0.5399 0.7099 0.6190; 0.1336 0.7734 0.5998; 0.9431 0.0050 0.5915; 0.5318 0.0670 0.5713; 0.3585 0.3698 0.5631; 0.9680 0.3975 0.5565; 0.7575 0.6555 0.5357; 0.3733 0.6880 0.5255; 0.2065 0.9970 0.5200; 0.7920 0.0589 0.5014; 0.6034 0.2844 0.4870; 0.1907 0.3526 0.4711; 0.0130 0.6517 0.4649; 0.6349 0.6962 0.4544; 0.4176 0.9275 0.4375; 0.0335 0.9783 0.4279; 0.8747 0.2858 0.4213; 0.4587 0.3636 0.4054; 0.8549 0.6592 0.3693; 0.6680 0.9571 0.3636; 0.2886 0.0034 0.3627; 0.6782 0.2907 0.3357; 0.0892 0.2087 0.3349; 0.5385 0.5857 0.3152; 0.1332 0.7106 0.3001; 0.9031 0.8885 0.2836; 0.9254 0.3614 0.2745; 0.4858 0.0071 0.2736", "Hf": "0.1435 0.3976 0.7030; 0.1567 0.9360 0.6982; 0.6259 0.3357 0.6943; 0.5810 0.7806 0.6833; 0.8028 0.1851 0.6069; 0.8184 0.6869 0.6022; 0.2623 0.0930 0.5875; 0.2541 0.5784 0.5870; 0.4745 0.9698 0.5040; 0.4761 0.4749 0.4997; 0.9252 0.3740 0.4896; 0.9234 0.8744 0.4890; 0.1339 0.7573 0.4031; 0.1386 0.2575 0.4026; 0.5833 0.1702 0.3959; 0.5754 0.6757 0.3871; 0.2260 0.4881 0.3068; 0.8145 0.5655 0.3059; 0.7585 0.0793 0.3009; 0.2237 0.0136 0.2985"}}, "notes_on_the_results": {"doubts": ["Any faces with which it leaves its phase are passed over, so its faces needn't be those that it has at other thicknesses.", "The bare film that its change counts from is only metastable, 0.27 J/m² over one that has left the phase, in r²SCAN+rVV10.", "No barrier towards the lower film was calculated, so this one may only rest on a shoulder on the way there."]}, "run_times": ["a crystal's r²SCAN+rVV10 relaxation in VASP, with steps from PET-MAD, 3 runs (12 to 24 atoms): 415 to 482 s each on 16 vCPUs (AMD EPYC).", "a search of the faces with the learned potential PET-MAD, 5 runs (60 to 64 atoms): 134 to 498 s each on 16 vCPUs (AMD EPYC).", "a film's r²SCAN+rVV10 relaxation in VASP, with steps from PET-MAD, 17 runs (60 to 64 atoms): 542 to 2,255 s each on 16 vCPUs (AMD EPYC, Intel Xeon).", "relaxations with the learned potential PET-MAD, 6 runs (60 to 64 atoms): 45 to 99 s each on 8 vCPUs (AMD EPYC, Intel Xeon).", "a film's single points in VASP, in r²SCAN+rVV10, r²SCAN, PBEsol and the LDA, with Bader's charges by critic2, 2 runs (60 to 64 atoms): 1,200 to 1,316 s each on 16 vCPUs (AMD EPYC, Intel Xeon).", "a film's one-shot HSE06 single point in VASP, after one in r²SCAN+rVV10 (64 atoms): 927 s on 32 vCPUs (AMD EPYC).", "a crystal's single points in VASP, in r²SCAN+rVV10, r²SCAN, PBEsol and the LDA, with Bader's charges by critic2 (12 atoms): 211 s on 8 vCPUs (AMD EPYC).", "a crystal's one-shot HSE06 single point in VASP, after one in r²SCAN+rVV10, 3 runs (12 atoms): 135 to 242 s each on 8 vCPUs (AMD EPYC).", "a crystal's single points in VASP, in r²SCAN+rVV10, r²SCAN, PBEsol and the LDA, with Bader's charges by critic2, 2 runs (12 atoms): 176 to 228 s each on 16 vCPUs (AMD EPYC).", "a film's one-shot HSE06 single point in VASP, after one in r²SCAN+rVV10 (60 atoms): 1,336 s on 16 vCPUs (AMD EPYC).", "a molecule's r²SCAN+rVV10 relaxation in VASP, and its single points in the other functionals, 2 runs (3 to 4 atoms): 344 to 457 s each on 16 vCPUs (AMD EPYC, Intel Xeon).", "a crystal's r²SCAN+rVV10 relaxation in VASP, with steps from PET-MAD, 6 runs (12 atoms): 264 to 519 s each on 8 vCPUs (AMD EPYC)."]}